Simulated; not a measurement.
{"formula": "Ta3Te4Se2", "space_group": "P3m1", "property": "relaxed structure and formation energy", "method": {"name": "r²SCAN+rVV10", "program": "dft", "known_error": "On layered crystals in our tests, it missed measured formation enthalpies by 0.08 eV per atom and volumes by 1.9% on average. Its competing phases and elements may have used any of our builds. Put on one zero, their energies agreed within 0.13 meV per atom in nine of ten, but about one magnetic run in fifty ended in another state."}, "notes": ["A learned potential took the relaxation's first steps, and DFT finished it. No distortion of lower symmetry was looked for, except any that an order of spins or orbitals brings, so the crystal may be unstable against one.", "The values with spin–orbit coupling rest on a further run, with no atom moved and the spins started along c. All the others leave it out.", "The hull is built from a list of measured and predicted phases of these elements, in the same method. Most of those were relaxed by a learned potential and then loosely by DFT, which in a few left the potential's cell as it was.", "In our tests the cohesive energies of 22 transition metals missed by 0.4 eV per atom on average, and a compound carries its elements' errors in proportion.", "The states at the Fermi level are averaged over about 0.1 eV.", "A label such as Ta1 counts that element's sites, in the structure's order.", "The formation energy is relative to bcc Ta, trigonal Te and trigonal Se.", "The magnetic orders were compared without spin–orbit coupling, which is strong on Ta, and can change which is lowest.", "r²SCAN+rVV10 can give a metal moments that are too large, or that the real one lacks, and can choose the wrong order."], "caution": "Some of these results are doubtful; see the notes after them.", "structure": {"cell": {"a": 3.599, "c": 21.289}, "sites": [["Ta", "1a", 0, 0, 0], ["Ta", "1a", 0, 0, 0.3472], ["Ta", "1b", "1/3", "2/3", 0.6654], ["Te", "1a", 0, 0, 0.5784], ["Te", "1a", 0, 0, 0.7524], ["Te", "1b", "1/3", "2/3", 0.0871], ["Te", "1b", "1/3", "2/3", 0.9131], ["Se", "1b", "1/3", "2/3", 0.271], ["Se", "1b", "1/3", "2/3", 0.4234]], "relaxed_in": "r²SCAN+rVV10", "before_relaxation": {"source": "a calculated one from the Alexandria database", "space_group": "P3m1", "cell": {"a": 3.609, "c": 22.339}, "sites": [["Ta", "1a", 0, 0, 0], ["Ta", "1a", 0, 0, 0.349], ["Ta", "1b", "1/3", "2/3", 0.6681], ["Te", "1a", 0, 0, 0.5842], ["Te", "1a", 0, 0, 0.7519], ["Te", "1b", "1/3", "2/3", 0.084], ["Te", "1b", "1/3", "2/3", 0.9163], ["Se", "1b", "1/3", "2/3", 0.2759], ["Se", "1b", "1/3", "2/3", 0.4223]]}}, "values": {"formation_energy_eV_per_atom": -0.548, "energy_above_hull_meV_per_atom": 50, "cohesive_energy_eV_per_atom": 5.04, "band_gap_eV": 0.0, "states_at_fermi_level_per_eV_per_atom": 0.41, "unenhanced_sommerfeld_coefficient_mJ_per_K2_per_mol_of_atoms": 0.97, "density_g_per_cm3": 8.42, "volume_Å3_per_atom": 26.53, "magnetic_order": "antiferromagnetic", "kind_of_order_is_decided_in_this_method": false, "net_moment_μB_per_formula_unit": 0.0, "formation_energy_with_spin_orbit_eV_per_atom": -0.544, "band_gap_with_spin_orbit_eV": 0.0, "states_at_fermi_level_with_spin_orbit_per_eV_per_atom": 0.7, "dimensions_of_bonding": 2, "is_polar": true, "nearest_neighbours_Å": {"Ta–Se": 2.64, "Ta–Te": 2.78}, "neighbours": {"Ta1 and Ta3": "6 Te at 2.78 Å and 6 Ta at 3.60 Å [TaTe₆ trigonal prism]", "Ta2": "6 Se at 2.64 Å and 6 Ta at 3.60 Å [TaSe₆ trigonal prism]", "Te1, Te2, Te3 and Te4": "3 Ta at 2.78 Å", "Se1 and Se2": "3 Ta at 2.64 Å"}, "lowest_mixture_of_other_formulas": [{"formula": "TaTe2", "space_group": "C2/m", "share_of_atoms": 0.667, "formation_energy_eV_per_atom": -0.428, "structure_is_from": "the Materials Project"}, {"formula": "TaSe2", "space_group": "P6_3/mmc", "share_of_atoms": 0.333, "formation_energy_eV_per_atom": -0.938, "structure_is_from": "the Materials Project"}], "energy_above_that_mixture_meV_per_atom": 50}, "notes_on_the_results": {"notes": ["Through their 6 Te, Ta1 and Ta3 each share edges with 6 Ta. Through its 6 Se, Ta2 shares edges with 6 Ta.", "The strongest bonds, judged by their lengths, form layers, and the shortest contact between those is Te–Se at 3.90 Å.", "Another structure of this formula, one from our own calculations in space group Cm, lies 50 meV per atom below the crystal. That structure has a formation energy of −0.598 eV per atom and 25.1 Å³ per atom, and is listed with 9 atoms in its primitive cell. On its own mesh of k-points, that structure's gap is zero in r²SCAN+rVV10.", "The magnetic order is undecided, since the lowest states are too close to rank with confidence.", "Spin–orbit coupling's change in the states at the Fermi level is so large that it may come from a sharp peak in the density of states, and is then unreliable."]}, "run_times": {"relaxation_and_ground_state": ["The learned potential PET-MAD, first guess at the structure, which DFT may not use (9 atoms): 13 s on 4 vCPUs (AMD EPYC).", "r²SCAN+rVV10 single point, 2 runs (9 atoms): 14 s (242 k-points, light settings) and 20 s (98 k-points, spin-polarised) on 4 vCPUs (AMD EPYC).", "r²SCAN+rVV10 single point, 18 runs (spin-polarised, light settings): from 8 s (9 atoms, 242 k-points) to 76 s (36 atoms, 72 k-points) on 16 vCPUs (AMD EPYC), summing to 7.1 min.", "r²SCAN+rVV10 relaxation, 5 runs (spin-polarised): from 28 s (9 atoms, 200 k-points, 7 steps) to 72 s (18 atoms, 225 k-points, 5 steps) on 16 vCPUs (AMD EPYC), summing to 3.4 min.", "r²SCAN+rVV10 single point with band energies (18 atoms, 225 k-points, bands at 68 k-points, spin-polarised): 81 s on 16 vCPUs (AMD EPYC).", "r²SCAN+rVV10 single point with density of states (18 atoms, 64 k-points, 512-point k-mesh for the density of states, spin-polarised): 34 s on 16 vCPUs (AMD EPYC).", "r²SCAN+rVV10+SOC single point with density of states (18 atoms, 64 k-points, 512-point k-mesh for the density of states): 4.5 min on 16 vCPUs (AMD EPYC).", "Together these used 4.6 vCPU-hours."]}}